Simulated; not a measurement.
{"formula": "Ag5(PO4)Se", "space_group": "P4/nmm", "property": "self-trapping of a carrier as a small polaron", "of": {"carrier": "hole"}, "method": {"name": "r²SCAN supercell at one k-point, searched from several distortions in PBEsol, with the carrier's self-interaction avoided by taking its energy from an orbital of the distorted, neutral cell and its forces from a run with a twentieth of it", "program": "VASP 6.6.1, with our DFT code for the permittivities", "known_error": "In 34 cases in oxides and halides, of which only three were free holes, it agreed with measurement on whether a carrier traps itself."}, "notes": ["A starting distortion around a single atom was calculated for Ag, Se and O, and for no other element.", "Only a few of the crystal's bonds and sites were distorted, so a trap elsewhere isn't ruled out.", "The remaining notes are on the crystal's structure and ground state.", "r²SCAN puts Cu's and Ag's filled d levels too high, so such a compound's gap is typically 0.8 to 1.5 eV too narrow, and can close."], "structure": {"origin_choice": 2, "cell": {"a": 6.872, "c": 7.29}, "sites": [["Ag", "2c", 0.25, 0.25, 0.0308], ["Ag", "8j", 0.032, 0.032, 0.3053], ["P", "2a", 0.75, 0.25, 0], ["O", "8i", 0.25, 0.5656, 0.8775], ["Se", "2c", 0.25, 0.25, 0.5082]], "relaxed_in": "r²SCAN", "starting_structure": "a calculated one from the Materials Project"}, "values": {"trapping_energy_eV": 0.0}, "ground_state": {"method": "r²SCAN", "program": "our DFT code", "energy_above_hull_meV_per_atom": 0, "magnetic_order": "none"}, "notes_on_the_results": {"notes": ["The supercell has 66 atoms, and its images lie 9.7 Å apart. In that cell, at one mean-value k-point, away from Γ, VASP relaxed seven starting distortions with PBEsol, in which none bound the hole, and then the likeliest of them with r²SCAN. In r²SCAN, at that k-point, the undistorted cell's highest filled orbital is 62% on Ag, 27% on Se and 11% on O, counting only what lies within spheres about the atoms.", "No self-trapped hole was found. From the likeliest starting structure it spread too far to count as localised in both functionals, even when the forces that it exerts on the atoms were artificially increased. So the trapping energy is given as 0. A large polaron, wider than the cell, isn't ruled out."]}, "run_times": {"this_property": ["Our DFT code, r²SCAN single point (22 atoms, 36 k-points): 24 s on 4 vCPUs (Intel Xeon).", "Our DFT code, r²SCAN DFPT Γ-point phonons, permittivity and Born charges with their ground state (22 atoms, 5×5×5 k-mesh, 8×8×8 k-mesh for the density and further k-points of its own for the field's response): 18 s on one H100 GPU.", "pydefect, finite-size charge corrections: 2 s on 4 vCPUs (Intel Xeon)."]}}